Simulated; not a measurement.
{"formula": "C6Cl10", "space_group": "P2_1/c", "property": "orbital make-up of the electronic states", "method": {"name": "r²SCAN+rVV10, with Löwdin's projections of the states", "program": "our DFT code", "known_error": "In our tests on 61 crystals, our DFT code and VASP agreed within 0.05 eV on a centre and 1 point on a share nine times in ten, but another choice of orbitals often changes a share by 10 to 60% of itself, and typically moves a centre by 0.1 eV, or by 0.3 for an early metal's d and 0.7 for a metal's p."}, "notes": ["Our DFT code projects the states on free atoms' orbitals, made orthogonal by Löwdin's method, and our own script averages over energy, so counts and shares are approximate.", "A shell's centre is the mean energy of the middle 80% of its filled states, over all its element's atoms, and its marks are the means around their 10% and 90% points. Its count includes its share of the bonds, so a formally empty shell has one too.", "Energies are from the valence-band top, and states are counted down to −17 eV. A shell may have gaps between its marks, so its centre is a mean and needn't be a level. Weight in a distant band can pull a mark far out, and the centre too.", "The shares of the highest filled and the lowest empty state are means over any states that are degenerate with them. Those within 0.3 eV can differ, since a flatter band nearby can outweigh that state.", "The rest of the states lies in shells that aren't named, such as most elements' outer s, or in no orbital, as between the atoms.", "The remaining notes are on the crystal's structure and ground state.", "In a crystal of molecules, the gap in r²SCAN+rVV10 was typically 35 to 45% narrower than by G₀W₀ in our tests."], "structure": {"cell": {"a": 12.722, "b": 6.598, "c": 15.283, "beta": 94.29}, "sites": [["C", "4e", 0.103, 0.1475, 0.1561], ["C", "4e", 0.2032, 0.1804, 0.1354], ["C", "4e", 0.2407, 0.2115, 0.5548], ["C", "4e", 0.259, 0.5262, 0.0699], ["C", "4e", 0.3294, 0.5858, 0.2311], ["C", "4e", 0.3429, 0.5738, 0.1442], ["Cl", "4e", 0.01, 0.7127, 0.4042], ["Cl", "4e", 0.0775, 0.0286, 0.252], ["Cl", "4e", 0.1348, 0.6384, 0.0902], ["Cl", "4e", 0.1527, 0.2485, 0.46], ["Cl", "4e", 0.2156, 0.5472, 0.2806], ["Cl", "4e", 0.2947, 0.637, 0.9696], ["Cl", "4e", 0.3021, 0.0951, 0.2095], ["Cl", "4e", 0.3641, 0.1821, 0.0272], ["Cl", "4e", 0.4324, 0.6436, 0.3055], ["Cl", "4e", 0.4681, 0.6168, 0.1127]], "relaxed_in": "r²SCAN+rVV10", "starting_structure": "a measured one from the Crystallography Open Database"}, "values": {"filled_shells": {"C 2p": {"electrons_per_atom": 2.7, "centre_eV": null, "lower_mark_eV": null, "upper_mark_eV": -1.5}, "Cl 3p": {"electrons_per_atom": 5.0, "centre_eV": -3.21, "lower_mark_eV": -6.9, "upper_mark_eV": -1.1}}, "shares_within_0.3_eV_of_the_valence_band_top_percent": {"Cl 3p": 56, "C 2p": 42, "the rest": 2}, "shares_within_0.3_eV_of_the_conduction_band_bottom_percent": {"C 2p": 50, "Cl 3p": 32, "the rest": 18}, "shares_of_the_highest_filled_state_percent": {"Cl 3p": 57, "C 2p": 41, "the rest": 2}, "shares_of_the_lowest_empty_state_percent": {"C 2p": 50, "Cl 3p": 32, "the rest": 19}}, "ground_state": {"method": "r²SCAN+rVV10", "program": "our DFT code", "energy_above_hull_meV_per_atom": 161, "magnetic_order": "none"}, "notes_on_the_results": {"notes": ["Part of C 2p lies far down, among the s bands, which pull its lower mark down to −14.3 eV, and can pull its centre too, which comes out at −7.01 eV, so neither is given as a value."]}, "run_times": {"this_property": ["Our DFT code, r²SCAN+rVV10 single point with density of states (64 atoms, 36 k-points, 180-point k-mesh for the density of states): 9.5 min on 16 vCPUs (Intel Xeon)."]}}